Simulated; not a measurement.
{"series": "CH3CH(CH3)NC(CH3)N*, on the clean faces of conductors", "what_changes": "the face", "about": "These values are gathered from the members' own records, and the series may have further members that aren't given here. A pair of members is compared in the methods that have both. The methods disagree on it if two put it in opposite orders, each by more than any stated margin, and it's otherwise too close to tell if one is within that margin. Signs are counted likewise. A percentage is null where the mean size is within the margin. Agreement between methods doesn't show that they're right.", "quantities": [{"quantity": "the energy of 5 CH4(g) + 2 NH3(g) → CH3CH(CH3)NC(CH3)N* + 8 H2(g), in eV", "methods_and_checks": ["Plane-wave PAW DFT. rev-vdW-DF2 made the structures and vibrations, from starts that learned potentials proposed, and r²SCAN+rVV10, optB88-vdW and RPBE are single points on those structures. optB88-vdW is close kin to rev-vdW-DF2, so their agreement shows little, and RPBE has no dispersion, so it binds large fragments too weakly. A star marks what is adsorbed. Each fragment is alone in its cell on a clean face, where a film that grows is crowded and rough. Energies are electronic, with no zero-point energy unless they say so. Against 9 binding energies of H, O and small molecules on Ru, Rh and Ir, derived from measurements, the mean absolute error was 0.33 eV (29% of the mean size) in rev-vdW-DF2, 0.49 (43%) in r²SCAN+rVV10, 0.33 (29%) in optB88-vdW and 0.29 (25%) in RPBE. In rev-vdW-DF2, all of them were too strong. RPBE's error is mostly that of NH₃ and two alkanes, which it binds too weakly or not at all. In rev-vdW-DF2, 7 differences between them of over 0.2 eV (0.61 on average) were 25% off, and 100% had the right sign. So rev-vdW-DF2 missed our pass mark (0.2 eV and 25%, with differences under 50% off and 85% right in sign). Trends between faces are barely tested. No measured case had a halogen, a precursor or a large ligand, or was on Mo or a compound."], "members": [{"member": "CoAl(110)", "rev-vdW-DF2": 3.15, "r²SCAN+rVV10": 3.78, "optB88-vdW": 2.96, "RPBE": 5.43}, {"member": "CoSi(100)", "rev-vdW-DF2": 3.52, "r²SCAN+rVV10": 4.0, "optB88-vdW": 3.38, "RPBE": 5.91}, {"member": "Cu(111)", "rev-vdW-DF2": 4.53, "r²SCAN+rVV10": 4.84, "optB88-vdW": 4.36, "RPBE": 6.85}, {"member": "NiAl(110)", "rev-vdW-DF2": 3.46, "r²SCAN+rVV10": 4.0, "optB88-vdW": 3.25, "RPBE": 5.77}, {"member": "θ-CuAl₂(001)", "rev-vdW-DF2": 2.48, "r²SCAN+rVV10": 2.95, "optB88-vdW": 2.24, "RPBE": 4.49}, {"member": "θ-CuAl₂(101)", "rev-vdW-DF2": 3.16, "r²SCAN+rVV10": 3.61, "optB88-vdW": 2.94, "RPBE": 5.24}], "agreement": {"margin": 0.05, "all methods but RPBE": {"on_each_member's_sign": {"agree": 6, "disagree": 0}, "on_each_pair's_order": {"agree": 13, "disagree": 0, "too_close_to_tell": 2}}, "all methods": {"on_each_member's_sign": {"agree": 6, "disagree": 0}, "on_each_pair's_order": {"agree": 13, "disagree": 0, "too_close_to_tell": 2}}, "r²SCAN+rVV10 against rev-vdW-DF2": {"on_each_member's_sign": {"agree": 6, "disagree": 0}, "on_each_pair's_order": {"agree": 13, "disagree": 0, "too_close_to_tell": 2}, "mean_difference": 0.48, "mean_absolute_difference_as_percent_of_the_mean_size": 14.2, "mean_absolute_difference_in_changes_between_members_as_percent_of_their_mean_size": 16.1}, "optB88-vdW against rev-vdW-DF2": {"on_each_member's_sign": {"agree": 6, "disagree": 0}, "on_each_pair's_order": {"agree": 14, "disagree": 0, "too_close_to_tell": 1}, "mean_difference": -0.195, "mean_absolute_difference_as_percent_of_the_mean_size": 5.8, "mean_absolute_difference_in_changes_between_members_as_percent_of_their_mean_size": 5.7}, "RPBE against rev-vdW-DF2": {"on_each_member's_sign": {"agree": 6, "disagree": 0}, "on_each_pair's_order": {"agree": 14, "disagree": 0, "too_close_to_tell": 1}, "mean_difference": 2.23, "mean_absolute_difference_as_percent_of_the_mean_size": 66.0, "mean_absolute_difference_in_changes_between_members_as_percent_of_their_mean_size": 22.7}}}]}